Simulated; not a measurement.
{"formula": "Nb3Si", "space_group": "Pm-3n", "property": "Raman spectrum", "method": {"name": "harmonic modes at Γ, from force constants by perturbation theory in r²SCAN", "program": "The DFT code, with our own scripts for the modes and their symmetries", "known_error": "In our tests on 8 metals, half of 23 measured Raman lines were met within 2.1%, but three were 13 to 15% off; none of those crystals had an imaginary mode at Γ."}, "notes": ["The lines' areas aren't calculated.", "The k-points can move a metal's low modes far: in our tests a denser mesh raised one by half in one metal, and made a large imaginary one real in another.", "The remaining notes are on the crystal's structure and ground state.", "A real form can lie above another if it is made at high pressure or temperature. DFT can also misrank two forms, as r²SCAN puts rutile above anatase, and hcp Co above bcc."], "caution": "Some of these results are doubtful; see the notes after them.", "structure": {"cell": {"a": 5.098}, "sites": [["Nb", "6c", 0.25, 0, 0.5], ["Si", "2a", 0, 0, 0]], "relaxed_in": "r²SCAN", "starting_structure": "a calculated one from the Materials Project"}, "values": {"lines_allowed_by_symmetry": 2, "strongest_line_cm-1": null, "strongest_line_percent_of_area": null, "strongest_line_efficiency_1e-9_per_cm_per_sr": null, "total_efficiency_1e-9_per_cm_per_sr": null, "lines": [{"frequency_cm-1": 105, "symmetry": "T2g", "kinetic_energy_and_motion": "Nb 100%"}, {"frequency_cm-1": 165, "symmetry": "Eg", "kinetic_energy_and_motion": "Nb 100%"}], "optical_modes_by_where_symmetry_allows_them": {"Raman": "Eg + T2g", "infrared": "2T1u", "neither Raman nor infrared": "A2g + T1g + 2T2u"}}, "ground_state": {"method": "r²SCAN", "program": "dft", "energy_above_hull_meV_per_atom": 84, "magnetic_order": "none"}, "notes_on_the_results": {"notes": ["In r²SCAN the crystal has no gap, so any laser would be in resonance.", "An imaginary frequency means that in r²SCAN the crystal would distort along that vibration. Moving the atoms along the vibration at 43i cm⁻¹ would lower the space group to P4_2/m, R-3 or C2/c, or further, depending on how its components are combined.", "An imaginary mode, T1g at 43i cm⁻¹, isn't Raman-active, and so isn't among the lines.", "In its harmonic spectrum, by frozen waves, a mode at Γ or on the zone's boundary is too soft, beside the calculation's noise, to be sure of its frequency or that it's real.", "The remaining notes are on the crystal's structure and ground state.", "Another structure of this formula, a measured one (COD 2106741) in space group P4_2/n, lies 74 meV per atom below the crystal."]}, "run_times": {"this_property": ["r²SCAN DFPT Γ-point phonons with their ground state (8 atoms, 686 k-points): 98 s on 16 vCPUs (AMD EPYC)."]}}